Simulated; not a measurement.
{"film": "amorphous In–Ga–Zn oxide (In:Ga:Zn = 3:1:2)", "defect": "a proton", "series": "Protons in whole cells of amorphous In–Ga–Zn oxides, from film to film", "method": "Plane-wave PAW DFT in our DFT code, at the one k-point (¼, ¼, ¼) and at the film's own fixed lattice. r²SCAN found the structures, with the middle of a smooth cutoff at 330 eV in the searches and then at 540 eV. HSE06, DD-PBE0 and HISS are single points at those structures, at 510 eV. DD-PBE0 has 1/ε∞ = 0.26 of exact exchange, by the film's calculated ε∞, and HISS is a double range-separated hybrid. An even number of electrons was relaxed without spin, and then tested for a lower magnetic state in r²SCAN, but not in the hybrids. \"HSE06, relaxed\" has each structure converged again in HSE06. The search alone was at the k-point (½, ½, ½). A site is named by the metals about its O in the perfect film. The proton was relaxed from three starts on every O, and from more on the lower ones, with no anneal of the film. The hydride was relaxed in holes throughout the cell, and again about the lowest. A minimum or a hop wasn't kept if its atoms that move over 0.5 Å are 20 or more, and form a chain across the cell, and so join their own images. A glass can relax for good when it's disturbed. So at low or limiting minima the defect was undone and the film relaxed, and any gain of over 0.05 eV was added back there, and at each minimum that is nearer to that film than to the first. That test can miss a gain, so a low site may still owe some of its depth to one. It can also find a gain that a form hadn't taken, which puts that form too high. At −1, H was also searched throughout the cell as a hydroxyl beside two electrons that metals trap, mostly by drawing two metals together as the O between them made way. That search was at (¼, ¼, ¼), and passed over any form whose undoing left the glass itself lower. Each such form has its own correction for images. It had no hops, so how fast it arises is unknown. The table's energies are r²SCAN single points at 540 eV on the search's structures. An O's lowest minimum may also be one that the search for hops came upon, and the low sites were searched hardest. The cell's lowest were relaxed again at 540 eV. A linear fit of ours, of the hybrids' energies to interatomic distances, then picked any further minima of charge +1 that a hybrid might put under the lowest, and up to three of those were converged too. One was passed over if it lay in another relaxed film, or if its own or a neighbour's undoing showed a gain in r²SCAN, or by that fit one of over half its depth in a hybrid. No value is the fit's. A formation energy has the Fermi level at the same method's conduction edge, with the atoms at rest, counts O from ½O₂ and H from ½H₂, and has Kumagai and Oba's correction for a charge's images, as the mean over the cell's converged structures at that charge. The level is the Fermi level at which the lowest forms that were found at the two charges tie, wherever they lie in the cell. It's counted from that edge, so one in the gap is negative. Lengths, charges and harmonic wavenumbers are r²SCAN's. In, Ga and Zn count as bonded to O within 2.65, 2.35 and 2.5 Å, and to H within 2.45, 2.2 and 2.25. A bond to O is broken or made if it passes that by 0.15 Å on both sides.", "film's_making": "The film is modelled by 7 cubic, periodic and stoichiometric cells of 168 atoms, with no surface and no hydrogen of their own. A learned potential cooled each from a melt, at 10 K/ps from 1,900 to 700 K, at no pressure. 1 more of this film's cells was dropped for beginning to crystallise. r²SCAN relaxed the cells to zero pressure, though a cube keeps a shear stress of about 1 GPa, and aged them: it put a vacancy (neutral, and +2) or a proton at each O, or a hydride beside each metal atom, relaxed, undid that and relaxed again, and kept any form that was over 0.04 eV lower with no O–O or metal–metal bond. A wider search can still find lower ones. A sputtered or ALD film isn't made so, and its structure may differ.", "known_errors": "In six cells of different compositions, r²SCAN's search for the proton went on with more starts at every O and about 70% more hops, which lowered the lowest site in one, by 0.06 eV. An anneal by a learned potential, of 32 ps at up to 900 K, then led to a deeper site in two, by 0.12 and 0.18 eV (9 and 15% of the long-range barrier), or in all six, by up to 0.5, if changes that span the cell count. None of those cells was of lowered density. Some of a site's depth in a hybrid may be a gain of the film's that r²SCAN lacks. The remaining tests were of defects at single sites in such films. Forms in five compositions were relaxed again in cells eight times as large, in r²SCAN at the lower cutoff and with no new search. Some bare vacancies then gave their electrons to the band, and fell by 0.4 to 1.5 eV (30% of r²SCAN's gap or more), so the small cell can hold forms that a film wouldn't. They were all three neutral ones whose filled level lay within 0.3 eV of the conduction edge, three of 13 from there to 0.7, and seven of nine at +1 within 0.6, but none of 13 deeper forms. With electrons kept at the defect, 39 levels moved by 0.05 eV (root mean square; 4% of that gap), and 81 formation energies by 0.06, but 20 others, in which more than five atoms move over 0.5 Å, by 0.18 (15%). At the same structures, 16 r²SCAN levels differed in VASP by 0.04 eV, and 40 formation energies by 0.07 (root mean squares; 3 and 5% of the gap). From each method's conduction edge, 29 levels lay on average 0.57 eV higher in r²SCAN than in the RPA with G₀W₀'s edge, and 0.40 higher in HSE06 (19 and 14% of G₀W₀'s gap). DD-PBE0's and HISS's differed from the RPA's by 2 and 5% of it (root mean squares), though their gaps are 17% wider. Those tests were made before the hydroxyl was searched at −1. With about twice the starts its energy stayed within 0.05 eV at 17 of 24 sites, fell at six, by up to 0.3 eV (about 25% of r²SCAN's gap), and rose at one, by 0.4. A site then also starts from the whole cell's other minima, which lowered about one in eight, by a median of 0.3 eV and up to 1.2. Others may be missed by as much. In cells eight times as large, 20 forms with two electrons trapped beside one H were relaxed again too. Five of the nine whose filled level lay over r²SCAN's conduction edge or within 0.3 eV of it gave them to the band, but none of 11 deeper ones. With their electrons kept, their levels moved by 0.05 eV (root mean square; 3% of r²SCAN's gap). With the hydroxyl, 13 r²SCAN levels differed in VASP by 0.02 eV (2% of the gap), and 11 lay on average 0.57 eV over the RPA's, HSE06's 0.36 over, DD-PBE0's 0.04 under and HISS's 0.06 over (19, 12, 1 and 2% of G₀W₀'s gap). The correction for images puts its whole charge at the H, which by a model of two point charges lowers its level by about 0.02 eV.", "lab_check": "We found no measured thermodynamic level or formation energy of this defect in an amorphous film, so those and their trends with composition are unchecked. r²SCAN and HSE06 make H a shallow donor in crystalline ZnO, In₂O₃ and β-Ga₂O₃, as H or muonium is observed to be, while DD-PBE0 and HISS put its (+1/−1) level 0.3 eV under β-Ga₂O₃'s conduction edge. In dense amorphous InGaZnO₄ each method makes the lowest H⁺ stabler than the lowest H⁻ up to the conduction edge, in all eight cells, and in HSE06 no neutral atom was stable at any of 58 sites, as measured carriers and muons imply. A hydroxyl beside two trapped electrons, which was searched after that check, is stabler than the cell's lowest H⁺ at the edge in one of them in DD-PBE0 and HISS, and in none in r²SCAN or HSE06. With no bar set, H⁻'s filled level there (at the 50 or so sites where it stood out from the valence band) was on average 27% shallower in HSE06 than a measured state that grows with H but may be OH's, and 3 to 6% deeper in HISS and DD-PBE0. Five of hydrogen's harmonic wavenumbers in crystalline ZnO and In₂O₃ were 5.3% from measured ones in r²SCAN (root mean square, with the stretches' anharmonicity taken out), which just misses our bar of 5%. HSE06's gap of amorphous InGaZnO₄ is 21% under measured ones, and DD-PBE0's and HISS's are 8 to 9% over.", "cell": {"name": "cell 4", "atoms": "In36 Ga12 Zn24 O96", "side_Å": 12.93, "film's_density_g/cm³": 6.19, "defects_per_cm³": "5e+20"}, "table_in_r²SCAN": {"columns": "the O and its metals; and at its lowest minimum, H's distances to that O and to the next in Å, the furthest move of an atom of the film in Å, and the energy. Energies are in eV, over the table's lowest.", "rows": ["72 In2GaZn 0.987 1.89 1.5 0.92", "73 In2GaZn 1.020 1.67 1.0 2.05", "74 In2Ga 0.978 1.93 1.4 0.18", "75 In2Zn 0.971 2.30 1.0 0.54", "76 In2Ga 0.978 2.16 0.6 1.10", "77 In3Zn 0.998 1.76 0.4 0.89", "78 In2Ga 0.979 2.31 0.3 1.25", "79 Ga2Zn 1.009 1.63 1.1 0.37", "80 In2Ga 1.011 1.69 0.8 0.81", "81 GaZn3 1.041 1.45 0.8 0.92", "82 In3Zn 0.998 1.75 0.5 0.90", "83 InGaZn 0.998 1.64 0.8 0.11", "84 In3Zn 1.008 1.54 1.0 0.50", "85 In2Ga 1.009 1.60 0.9 0.24", "86 InGaZn2 0.977 1.88 0.9 0.81", "87 In4 1.005 1.59 1.0 0.68", "88 In2Zn 0.974 2.26 0.8 0.50", "89 In3 0.978 2.02 0.4 0.51", "90 In2Zn2 0.972 2.31 1.0 0.31", "91 In2GaZn 0.975 2.03 0.4 1.33", "92 In3 0.982 2.13 0.3 0.81", "93 In2Zn2 0.989 2.01 0.8 1.08", "94 In3Zn 0.995 1.63 1.7 0.85", "95 In3Ga 1.016 1.60 0.6 0.69", "96 In3 1.001 1.62 0.3 0.16", "97 In3 0.986 1.75 0.3 1.05", "98 In2Zn2 0.967 2.34 1.2 0.84", "99 InZn3 1.007 1.62 1.7 0.41", "100 In2Zn 1.014 1.68 0.3 0.49", "101 Ga2Zn 0.989 1.57 1.3 0.00", "102 InZn3 0.975 2.31 0.6 0.93", "103 In3Zn 0.967 2.11 1.0 0.72", "104 In3Ga 0.980 1.87 0.5 0.98", "105 InZn3 1.021 1.57 1.7 0.66", "106 In2Ga 0.984 2.02 0.4 1.06", "108 In2Ga 0.977 2.04 0.3 0.56", "109 In3Zn 1.004 1.66 0.5 0.42", "110 In2GaZn 1.035 1.46 1.2 0.51", "111 GaZn2 1.009 1.58 0.9 0.86", "112 InGaZn 1.024 1.62 0.5 0.95", "113 In2Ga 0.980 1.99 1.4 0.81", "114 In3Zn 0.979 1.84 0.4 1.10", "115 In2Zn 0.983 1.93 0.2 0.22", "116 GaZn3 0.984 2.00 0.8 0.89", "117 In2Ga 0.971 2.34 0.8 0.97", "118 Ga2Zn 0.968 2.48 0.4 1.14", "119 GaZn3 0.982 1.98 0.8 1.09", "120 In4 0.987 1.80 1.8 0.90", "121 InZn3 1.036 1.51 0.6 1.32", "122 In3 1.038 1.47 0.9 0.44", "123 In3Ga 1.022 1.61 1.9 0.54", "124 In3Zn 0.970 2.69 1.1 0.97", "125 In2Zn2 1.026 1.56 0.8 0.48", "126 In4 0.991 1.83 0.4 0.95", "127 In2Zn2 1.025 1.59 1.7 0.56", "128 In3Zn 0.984 1.95 1.2 0.81", "129 In2Zn2 0.996 1.79 0.9 0.87", "130 In4 0.989 1.75 0.9 0.47", "131 In2Zn2 0.990 1.83 1.7 0.41", "133 In2GaZn 0.995 1.67 0.9 0.70", "134 InGaZn2 0.989 1.75 0.8 0.62", "135 InGaZn 0.992 1.65 0.6 0.42", "136 InZn3 0.984 1.94 1.8 0.43", "137 In3Ga 0.975 1.85 1.1 0.69", "138 In4 1.021 1.56 0.7 1.26", "139 InGaZn2 0.996 1.87 1.1 1.08", "140 In3Zn 0.973 2.11 1.0 0.42", "141 In3Zn 0.991 1.72 1.0 0.62", "142 In3Ga 1.003 1.62 1.0 0.35", "143 In2Zn 0.986 1.73 0.3 0.25", "144 InGa2 0.982 2.16 0.7 1.20", "145 In3 0.985 1.80 0.9 0.48", "146 In4 0.964 2.26 0.6 1.22", "147 InGaZn 0.997 1.78 1.5 0.75", "148 In2Zn2 0.973 2.40 0.4 1.21", "149 In2Zn2 0.981 1.83 0.3 1.38", "150 In2Zn2 1.007 1.66 0.9 0.90", "151 In3Zn 0.990 1.76 0.6 1.57", "152 In3Zn 1.035 1.46 0.6 0.84", "154 In3Ga 0.971 2.36 0.3 1.25", "155 In3Zn 1.002 1.68 1.0 1.04", "156 In2GaZn 0.980 1.84 0.4 1.38", "157 InZn4 0.992 1.68 0.9 0.17", "158 In2Zn2 0.998 1.75 0.4 0.71", "159 InGa2Zn 1.004 1.69 1.3 0.87", "160 In3 1.023 1.50 0.6 0.68", "161 In3Zn 0.989 1.83 0.5 0.25", "163 In2Zn2 0.970 2.48 0.6 1.25", "164 InGaZn2 1.013 1.57 0.6 1.53", "165 InGaZn 0.985 1.86 0.4 0.96", "166 InZn2 0.976 2.05 0.2 0.46", "167 Ga2Zn 0.974 2.15 1.0 0.73"], "mean_eV": 0.78, "standard_deviation_eV": 0.37, "mean_by_metals_eV": {"In2Zn": "0.40 at 5 sites", "Ga2Zn": "0.56 at 4 sites", "In3": "0.59 at 7 sites", "InGaZn": "0.64 at 5 sites", "In3Ga": "0.75 at 6 sites", "InZn3": "0.75 at 5 sites", "In2Ga": "0.78 at 9 sites", "In3Zn": "0.79 at 15 sites", "In2Zn2": "0.83 at 12 sites", "In4": "0.92 at 6 sites", "GaZn3": "0.97 at 3 sites", "InGaZn2": "1.01 at 4 sites", "In2GaZn": "1.15 at 6 sites"}}, "O_on_which_no_minimum_was_kept": {"In3Ga": 1, "InGa2": 1, "In3Zn": 1, "InGa2Zn": 1}, "cell's_gap_eV": {"r²SCAN": 1.07, "HSE06": 2.15, "DD-PBE0": 2.94, "HISS": 3.04, "HSE06, relaxed": 2.22}, "lowest_at_charge_+1": [{"site": "O 101 (Ga2Zn)", "its_metals_in_the_perfect_film_(and_how_many_O_each_has)": "Ga at 1.88 Å (4 O), Zn at 1.94 Å (4 O), Ga at 2.07 Å (5 O)", "hydrogen_is": "a hydroxyl", "hydrogen": [{"nearest_O_Å": 0.989, "next_O_Å": 1.57, "between_those_O_Å": 2.56, "nearest_O's_metals": "Ga at 1.87 Å (4 O), Zn at 1.92 Å (4 O)", "Bader_charge_e": 0.62}], "H's_wavenumbers_cm⁻¹": [3148, 1195, 881], "film's_change": {"furthest_move": "O by 1.29 Å", "move_over_0.5_Å": "3 O, 1 In and 1 Ga", "bonds_broken": "1 In–O and 1 Ga–O", "bonds_made": "1 In–O"}, "atoms_within_3.5_Å_xyz": "H 0.00 0.00 0.00; O -0.39 -0.45 0.79; O 0.75 0.79 -1.14; Ga 0.99 -1.34 1.68; Ga -0.34 2.28 -0.77; Zn -2.11 -1.27 0.57; Ga 0.07 -0.17 -2.57; Zn 2.60 0.53 -0.30; O -1.24 -1.42 -2.15; O 2.63 -1.04 0.91; O -0.01 2.93 0.88; O -2.15 2.11 -1.03; O 0.51 -3.09 1.53", "formation_energy_eV": {"r²SCAN": -1.51, "HSE06": -1.39, "DD-PBE0": -1.05, "HISS": -1.05, "HSE06, relaxed": -1.34}}, {"site": "O 101 (Ga2Zn)", "its_metals_in_the_perfect_film_(and_how_many_O_each_has)": "Ga at 1.88 Å (4 O), Zn at 1.94 Å (4 O), Ga at 2.07 Å (5 O)", "hydrogen_is": "a hydroxyl", "hydrogen": [{"nearest_O_Å": 0.989, "next_O_Å": 1.58, "between_those_O_Å": 2.56, "nearest_O's_metals": "Ga at 1.87 Å (4 O), Zn at 1.92 Å (4 O)", "Bader_charge_e": 0.62}], "H's_wavenumbers_cm⁻¹": [3155, 1191, 884], "film's_change": {"furthest_move": "O by 1.32 Å", "move_over_0.5_Å": "3 O and 1 Ga", "bonds_broken": "1 In–O and 1 Ga–O", "bonds_made": "2 In–O and 1 Zn–O"}, "atoms_within_3.5_Å_xyz": "H 0.00 0.00 0.00; O -0.39 -0.44 0.80; O 0.76 0.77 -1.14; Ga 1.00 -1.33 1.68; Ga -0.31 2.28 -0.81; Zn -2.08 -1.31 0.56; Ga 0.09 -0.19 -2.58; Zn 2.59 0.53 -0.31; O -1.20 -1.44 -2.14; O 2.64 -1.04 0.91; O 0.01 2.92 0.85; O -2.11 2.10 -1.08; O 0.53 -3.08 1.52", "formation_energy_eV": {"r²SCAN": -1.51, "HSE06": -1.37, "DD-PBE0": -1.03, "HISS": -1.03, "HSE06, relaxed": -1.34}}], "lowest_H⁻_at_charge_−1,_from_168_starts": [{"hydrogen_is": "H on metal", "hydrogen": [{"nearest_O_Å": 2.578, "its_metals": "Zn at 1.72 Å (3 O), In at 1.82 Å (4 O)", "Bader_charge_e": -0.44}], "H's_wavenumbers_cm⁻¹": [1667, 759, 545], "film's_change": {"furthest_move": "O by 1.71 Å", "move_over_0.5_Å": "4 O and 2 Zn", "bonds_broken": "1 In–O and 2 Zn–O", "bonds_made": "2 In–O, 1 Ga–O and 1 Zn–O"}, "atoms_within_3.5_Å_xyz": "H 0.00 0.00 0.00; Zn 1.67 0.41 -0.13; In -1.59 0.71 0.54; O 1.62 -0.44 -1.95; In 0.77 -2.27 -1.37; O -0.65 1.09 2.46; O 2.42 -0.43 1.40; O -2.55 0.38 -1.39; O 2.00 2.04 -1.06; O -0.20 -3.10 0.29; O -2.82 -1.11 0.91; Zn 0.67 2.49 2.19; O -0.96 -1.93 -2.66; In 1.02 1.63 -2.93", "formation_energy_eV": {"r²SCAN": 1.09, "HSE06": 0.89, "DD-PBE0": 0.54, "HISS": 0.34, "HSE06, relaxed": 0.85}}, {"hydrogen_is": "H on metal", "hydrogen": [{"nearest_O_Å": 2.353, "its_metals": "In at 1.78 Å (5 O), Ga at 2.16 Å (4 O)", "Bader_charge_e": -0.44}], "H's_wavenumbers_cm⁻¹": [1652, 713, 557], "film's_change": {"furthest_move": "Ga by 0.34 Å"}, "atoms_within_3.5_Å_xyz": "H 0.00 0.00 0.00; In 1.46 0.39 -0.94; Ga -1.34 -0.58 1.59; Zn -0.98 2.13 -0.03; O -1.90 -1.39 0.03; O -1.36 1.27 1.74; O 0.89 2.48 -0.35; O 0.29 -1.30 2.38; O 2.70 -0.80 0.43; O 1.26 -1.59 -2.01; O -1.86 1.41 -1.73; In -0.66 -2.46 -1.74; O 0.84 1.17 -2.84; In 2.20 -0.40 2.39; O 1.64 1.69 2.50; Zn 2.37 -2.44 -0.56", "formation_energy_eV": {"r²SCAN": 1.24, "HSE06": 1.09, "DD-PBE0": 0.74, "HISS": 0.68, "HSE06, relaxed": 1.06}}], "level_(+1/−1)_with_H⁻_alone_at_−1,_from_the_conduction_edge_eV": {"r²SCAN": 1.3, "HSE06": 1.14, "DD-PBE0": 0.79, "HISS": 0.7, "HSE06, relaxed": 1.1}, "methods_agree_on_its_sign": true, "lowest_hydroxyls_beside_two_trapped_electrons_at_charge_−1,_from_405_starts": [{"hydrogen_is": "a hydroxyl", "hydrogen": [{"nearest_O_Å": 1.003, "next_O_Å": 1.58, "between_those_O_Å": 2.55, "nearest_O's_metals": "In at 2.13 Å (6 O), In at 2.14 Å (5 O), Zn at 2.36 Å (5 O)", "Bader_charge_e": 0.63}], "trapped_electrons": {"of_the_highest_filled_level": "In with 3 O has 36% (and gains 0.94 e), Zn with 5 O has 5% (and gains 0.05 e)", "closest_of_those_metals": "In–Zn at 3.22 Å, against 3.64 in the perfect film"}, "H's_wavenumbers_cm⁻¹": [2950, 1168, 852], "film's_change": {"furthest_move": "O by 1.59 Å", "move_over_0.5_Å": "4 O and 1 In", "bonds_broken": "4 In–O, 1 Ga–O and 1 Zn–O", "bonds_made": "3 In–O"}, "atoms_within_3.5_Å_xyz": "H 0.00 0.00 0.00; O 0.81 -0.14 -0.57; O -1.49 -0.09 0.55; In 0.01 -1.73 -1.76; Ga -1.47 0.69 2.21; In 2.30 1.38 -0.69; Zn 2.72 -1.39 0.04; O -1.28 2.43 -1.33; Zn -0.42 3.17 0.37; O -0.95 -0.29 -3.06; In -2.94 1.35 -0.55; O -1.50 -2.77 -0.92; Zn -0.43 1.55 -2.92; O -0.87 2.44 2.10; In 0.56 -2.50 2.15; O 3.21 0.29 0.90; In -2.74 -1.89 0.50; O 0.81 0.58 3.26", "formation_energy_eV": {"r²SCAN": 0.46, "HSE06": 0.09, "DD-PBE0": -0.25, "HISS": -0.3, "HSE06, relaxed": 0.06}, "notes": ["Here, in r²SCAN, the highest filled level lies over the conduction edge or within 0.3 eV of it, so in a larger cell the band may take its electrons.", "The film doesn't go back once this form is undone, but in r²SCAN stays 1.29 eV over where it began, which could hide a gain of its own."]}, {"hydrogen_is": "a hydroxyl", "hydrogen": [{"nearest_O_Å": 1.044, "next_O_Å": 1.43, "between_those_O_Å": 2.46, "nearest_O's_metals": "Zn at 1.99 Å (4 O), In at 2.17 Å (4 O), In at 2.20 Å (6 O)", "Bader_charge_e": 0.62}], "trapped_electrons": {"of_the_highest_filled_level": "In with 4 O has 22% (and gains 0.66 e), In with 5 O has 14% (and gains 0.38 e)", "closest_of_those_metals": "In–In at 2.90 Å, against 3.44 in the perfect film"}, "H's_wavenumbers_cm⁻¹": [2252, 1251, 1204], "film's_change": {"furthest_move": "O by 3.70 Å", "move_over_0.5_Å": "7 O", "bonds_broken": "5 In–O and 4 Zn–O", "bonds_made": "2 In–O, 2 Ga–O and 5 Zn–O"}, "atoms_within_3.5_Å_xyz": "H 0.00 0.00 0.00; O -0.47 -0.88 0.28; O 0.52 1.31 -0.25; Zn -1.72 0.21 1.39; Zn 2.03 0.48 -1.23; In -1.65 -1.33 -1.49; Ga 1.27 1.84 1.41; In 0.96 -2.56 0.32; O 0.35 0.86 2.65; O 2.52 -1.31 -0.44; O -2.85 0.50 -0.45; Zn 0.05 2.51 -1.72; O 0.08 -2.70 -1.64; O 1.10 1.21 -2.84; O -1.93 2.05 1.93; O 2.99 1.24 1.09", "formation_energy_eV": {"r²SCAN": 0.71, "HSE06": 0.54, "DD-PBE0": 0.22, "HISS": 0.38, "HSE06, relaxed": 0.47}, "notes": ["Here, in r²SCAN, the highest filled level lies over the conduction edge or within 0.3 eV of it, so in a larger cell the band may take its electrons.", "The film doesn't go back once this form is undone, but in r²SCAN stays 1.67 eV over where it began, which could hide a gain of its own."]}, {"hydrogen_is": "a hydroxyl", "hydrogen": [{"nearest_O_Å": 1.051, "next_O_Å": 1.45, "between_those_O_Å": 2.5, "nearest_O's_metals": "Ga at 1.82 Å (4 O), In at 2.16 Å (6 O)", "Bader_charge_e": 0.64}], "trapped_electrons": {"of_the_highest_filled_level": "Ga with 3 O has 20% (and gains 0.67 e), In with 5 O has 14% (and gains 0.38 e)", "closest_of_those_metals": "Ga–In at 2.71 Å, against 4.39 in the perfect film"}, "H's_wavenumbers_cm⁻¹": [2090, 1300, 1090], "film's_change": {"furthest_move": "Ga by 1.34 Å", "move_over_0.5_Å": "1 Ga", "bonds_broken": "1 Ga–O"}, "atoms_within_3.5_Å_xyz": "H 0.00 0.00 0.00; O 0.50 -0.91 -0.16; O -0.73 1.20 0.38; Ga -0.45 -2.36 -0.71; O 2.07 1.01 1.12; In 2.46 -1.05 0.74; In 0.30 1.68 2.24; In -2.47 0.44 1.37; In -0.66 2.53 -1.32; Zn -0.33 -1.90 2.25; O -0.99 -0.07 2.82; O -1.14 1.11 -2.73; O 1.51 1.76 -2.27; O -1.14 -3.01 0.87; O -1.94 -2.10 -1.73", "formation_energy_eV": {"r²SCAN": 0.83, "HSE06": 0.65, "DD-PBE0": 0.33, "HISS": 0.42, "HSE06, relaxed": 0.6}, "notes": ["Here, in r²SCAN, the highest filled level lies over the conduction edge or within 0.3 eV of it, so in a larger cell the band may take its electrons."]}], "that_level_with_the_lower_of_H⁻_and_a_hydroxyl_beside_two_trapped_electrons_eV": {"r²SCAN": 0.98, "HSE06": 0.74, "DD-PBE0": 0.4, "HISS": 0.37, "HSE06, relaxed": 0.7}, "methods_agree_on_that_one's_sign": true, "note_on_it": "In r²SCAN it rests on a shallow trap, whose electrons the band may take in a larger cell.", "notes": ["The defect was undone at 39 minima of charge +1, and the film gained under 0.05 eV at each."], "run_times": ["rough r²SCAN relaxations of a search, in our DFT code, 55 runs (168 to 169 atoms): 65 to 560 s each on 8 vCPUs (AMD EPYC).", "r²SCAN single points at the search's sites, with the search for lower states, in our DFT code, 4 runs (169 atoms): 94 to 111 s each on one H200.", "r²SCAN single points at the search's sites, with the search for lower states, in our DFT code (169 atoms): 9 s on one H100.", "rough r²SCAN relaxations of a search, in our DFT code, 19 runs (169 atoms): 30 to 64 s each on one H200.", "rough r²SCAN relaxations of a search, in our DFT code, 2 runs (169 atoms): 38 to 41 s each on one H100.", "r²SCAN relaxation and single point, in our DFT code, 2 runs (169 atoms): 16 to 18 s each on one H100.", "single points in HSE06, DD-PBE0, HISS, with the search for lower states, in our DFT code, 17 runs (168 to 169 atoms): 38 to 62 s each on one H200.", "HSE06 relaxation and single point, in our DFT code, 4 runs (169 atoms): 26 to 39 s each on one H100.", "r²SCAN relaxation and single point, in our DFT code, 7 runs (169 atoms): 13 to 27 s each on one H200.", "HSE06 relaxation and single point, in our DFT code, 9 runs (168 to 169 atoms): 21 to 29 s each on one H200.", "r²SCAN relaxation and single point, in our DFT code, 6 runs (168 to 169 atoms): 164 to 885 s each on 8 vCPUs (AMD EPYC, Intel Xeon).", "single points in r²SCAN, HSE06, DD-PBE0, HISS, with the search for lower states, in our DFT code (168 atoms): 129 s on one H200.", "single points in HSE06, with the search for lower states, in our DFT code (168 atoms): 40 s on one H200.", "the whole cell's rough r²SCAN force constants, by finite differences, in our DFT code, 15 runs (169 atoms): 120 to 188 s each on one H200.", "single points in HSE06, DD-PBE0, HISS, with the search for lower states, in our DFT code, 8 runs (169 atoms): 39 to 57 s each on one H100.", "r²SCAN saddle search and single point, in our DFT code, 8 runs (169 atoms): 14 to 23 s each on one H200.", "HSE06 saddle search and single point, in our DFT code, 7 runs (169 atoms): 30 to 76 s each on one H200.", "HSE06 saddle search and single point, in our DFT code, 5 runs (169 atoms): 28 to 65 s each on one H100.", "the molecule H₂ in each method, in our DFT code (2 atoms): 46 s on one H200.", "r²SCAN saddle search and single point, in our DFT code, 4 runs (169 atoms): 182 to 326 s each on 8 vCPUs (AMD EPYC, Intel Xeon).", "the whole cell's rough r²SCAN force constants, by finite differences, in our DFT code, 4 runs (169 atoms): 132 to 171 s each on one H100.", "r²SCAN force constants by finite differences, in our DFT code, 8 runs (169 atoms): 11 to 28 s each on one H200.", "r²SCAN force constants by finite differences, in our DFT code (169 atoms): 14 s on one H100.", "rough r²SCAN relaxations of a search, in our DFT code, 107 runs (168 to 169 atoms): 105 to 2,134 s each on 4 vCPUs (AMD EPYC, Intel Xeon).", "r²SCAN force constants by finite differences, in our DFT code, 3 runs (169 atoms): 298 to 965 s each on 8 vCPUs (AMD EPYC, Intel Xeon)."]}